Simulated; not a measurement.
{"material": "Fm-3m NiSi₂(110) on P6₃/mmc Mo₂GaC(0001)", "family": "joints between two conductors", "design": {"substrate": "Mo2GaC", "film": "NiSi2", "fit": 1}, "method": "One abrupt interface between two stoichiometric slabs in vacuum, at 0 K, with the film strained to the substrate. Indices are on the axes of each space group's standard setting. Each crystal was relaxed beforehand in r²SCAN+rVV10 in VASP. The learned potential PET-MAD ranked its faces and endings, and with D3 chose the arrangement, and but for magnetic metals and some other magnets set the film's thinning and inner displacements and each slab's far face, which DFT holds as they are. r²SCAN+rVV10 in our DFT code (PAW, 480 eV, dipole correction) relaxed up to 6 Å on each side of the interface, and the same atoms of each slab alone, for up to three pairs of endings. The values are those of the pair with the highest work of separation less the cost of its two cuts, which is the potential's less what the bare slabs gain in DFT.", "check_against_measurements": {"summary": "The works were compared with published values for 30 pairs. The 6 pairs of solid elements, whose values rest on estimated surface energies, were 0.27 J/m² off (root mean square), but the 24 of a metal on a carbide, nitride or boride, mostly measured as liquid drops and then raised by 28% (the median by which the solid metals' calculated surface energies exceed their liquids' measured surface tensions), were 1.3 J/m² too high on average, and their differences hardly beat predicting none (1.15 against 1.26 J/m²). The work functions of 41 faces, nearly all of elements, were 0.31 eV off, and 0.11 eV too low on average. Works between other compounds, and the distance, are unchecked. About a fifth of the library was added after this comparison: most of its magnets, ordered alloys and semimetals, every crystal of over 24 atoms, and those with Pr, Nd or a noble gas.", "properties": {"work of separation": {"bar": "missed, with an error in a change of 1.18 J/m², against a bar of 0.45 and 1.44 for predicting no change", "least_change_taken_as_resolved": "1.45 J/m²"}, "contact potential": {"bar": "missed, with an error in a change of 0.41 eV, against a bar of 0.30 and 0.82 for predicting no change", "least_change_taken_as_resolved": "0.45 eV"}}}, "warnings": ["Nothing tests how far the two crystals would react in time, or whether this interface could be grown. Other faces, endings or oxygen contents can give very different values."], "substrate": {"formula": "Mo2GaC", "space_group": "P6_3/mmc", "lattice_lengths_A": [3.046, 3.046, 13.104], "face": "(0001)", "cells_in_the_ending": 1, "outer_planes_before_relaxing": "Mo, C at 1.2 Å, Mo at 2.3 Å", "on_the_relaxed_bare_face": "each element's outermost atom lies at a depth of 0.0 Å for Mo, 1.1 Å for C and 4.4 Å for Ga", "bare_work_function_eV": 4.75}, "film": {"formula": "NiSi2", "space_group": "Fm-3m", "lattice_lengths_A": [5.375, 5.375, 5.375], "face": "(110)", "cells_in_the_ending": 1, "outer_planes_before_relaxing": "NiSi₂, NiSi₂ at 1.9 Å", "on_the_relaxed_bare_face": "each element's outermost atom lies at a depth of 0.0 Å for Si and 0.1 Å for Ni", "note": "The lattice lengths are the unstrained crystal's, and the bare levels the strained film's.", "bare_work_function_eV": 4.68}, "fit": "4 cells of NiSi₂(110) on 10 of Mo₂GaC(0001), with [001] along [1-100], in 80.4 Å² and 164 atoms; the film is strained by +0.2% and −1.8% in the plane and +0.9% along its normal", "values": {"work_of_separation_J_per_m2": 4.34, "shortest_distance_across_A": 2.48, "contact_potential_eV": -0.07}, "standard_errors": {}, "definitions": {"work_of_separation_J_per_m2": "The energy to part the interface into two relaxed slabs, with the film still strained.", "shortest_distance_across_A": "The shortest distance between an atom of the substrate and one of the film.", "contact_potential_eV": "The film's work function less the substrate's, on the bare faces that join."}, "search": ["the learned potential PET-MAD, with D3's dispersion, relaxed 32 placings of 2 pairs of endings, and has a work of separation of 4.81 J/m² for this one", "Mo₂GaC ends, before relaxing and in one cell of its face, in Mo, C at 1.2 Å, Mo at 2.3 Å", "NiSi₂ ends, before relaxing and in one cell of its face, in NiSi₂, NiSi₂ at 1.9 Å"], "other_endings": [], "bonding": "shortest distance across 2.48 Å (Si–Mo, the film's atom first); contacts within 1.17 times their covalent radii and 0.7 Å of both atoms' shortest: Si–Mo 27.4 per nm² at 2.48–3.08 Å, Ni–Mo 10.0 per nm² at 2.49–3.14 Å", "structure": {"cell_A": [[0.0, 5.276, 0.0], [-15.231, 0.0, 0.0], [0.0, 0.0, 38.4]], "symbols": "Ga Mo C Mo Ga Mo C Mo Ga Mo C Mo Ga Mo C Mo Ga Mo C Mo Ga Mo C Mo Ga Mo C Mo Ga Mo C Mo Ga Mo C Mo Ga Mo C Mo Ga Mo C Mo Ga Mo C Mo Ga Mo C Mo Ga Mo C Mo Ga Mo C Mo Ga Mo C Mo Ga Mo C Mo Ga Mo C Mo Ga Mo C Mo Ga Mo C Mo Ni Si Si Ni Si Si Ni Si Si Ni Si Si Ni Si Si Ni Si Si Ni Si Si Ni Si Si Ni Si Si Ni Si Si Ni Si Si Ni Si Si Ni Si Si Ni Si Si Ni Si Si Ni Si Si Ni Si Si Ni Si Si Ni Si Si Ni Si Si Ni Si Si Ni Si Si Ni Si Si Ni Si Si Ni Si Si Ni Si Si Ni Si Si Ni Si Si", "substrate_atoms": 80, "positions_from_the_learned_potential_A": [[-12.18, 1.76, 6.89], [-10.66, 0.89, 8.98], [-12.18, 0.0, 10.14], [-12.18, 1.76, 11.33], [-10.66, 0.88, 13.42], [-12.15, 1.74, 15.57], [-12.16, 0.03, 16.8], [-10.67, 1.01, 18.05], [-13.7, 4.4, 6.89], [-12.18, 3.52, 8.98], [-13.71, 2.64, 10.14], [-13.71, 4.4, 11.33], [-12.18, 3.52, 13.42], [-13.68, 4.4, 15.53], [-13.73, 2.59, 16.68], [-12.3, 3.5, 17.9], [-9.14, 1.76, 6.89], [-7.61, 0.89, 8.98], [-9.14, 0.0, 10.14], [-9.14, 1.76, 11.33], [-7.62, 0.88, 13.42], [-9.16, 1.74, 15.56], [-9.17, 0.03, 16.8], [-7.67, 0.88, 17.95], [-10.66, 4.4, 6.89], [-9.14, 3.52, 8.98], [-10.66, 2.64, 10.14], [-10.66, 4.4, 11.33], [-9.14, 3.52, 13.42], [-10.66, 4.41, 15.6], [-10.66, 2.66, 16.81], [-9.02, 3.49, 17.9], [-6.09, 1.76, 6.89], [-4.57, 0.89, 8.98], [-6.09, 0.0, 10.14], [-6.09, 1.76, 11.33], [-4.57, 0.88, 13.42], [-6.09, 1.75, 15.48], [-6.12, 0.01, 16.67], [-4.62, 0.84, 17.81], [-7.61, 4.4, 6.89], [-6.09, 3.52, 8.98], [-7.62, 2.64, 10.14], [-7.61, 4.4, 11.33], [-6.09, 3.52, 13.42], [-7.64, 4.4, 15.53], [-7.59, 2.59, 16.68], [-6.04, 3.52, 17.76], [-3.04, 1.76, 6.89], [-1.52, 0.89, 8.98], [-3.05, 0.0, 10.14], [-3.04, 1.76, 11.33], [-1.52, 0.88, 13.42], [-3.04, 1.74, 15.51], [-3.04, 5.26, 16.69], [-1.47, 0.84, 17.81], [-4.57, 4.4, 6.89], [-3.04, 3.52, 8.98], [-4.57, 2.64, 10.14], [-4.57, 4.4, 11.33], [-3.05, 3.52, 13.42], [-4.56, 4.4, 15.46], [-4.54, 2.64, 16.65], [-3.04, 3.54, 17.85], [-15.23, 1.76, 6.89], [-13.71, 0.89, 8.98], [-0.0, 0.0, 10.14], [-15.23, 1.76, 11.33], [-13.71, 0.88, 13.42], [-15.23, 1.75, 15.48], [-15.2, 0.01, 16.67], [-13.65, 0.88, 17.95], [-1.52, 4.4, 6.89], [-15.23, 3.52, 8.98], [-1.52, 2.64, 10.14], [-1.52, 4.4, 11.33], [0.0, 3.52, 13.42], [-1.53, 4.4, 15.46], [-1.55, 2.64, 16.65], [-0.05, 3.52, 17.76], [-14.47, 3.26, 31.39], [-1.14, 4.66, 31.5], [-1.14, 1.87, 31.51], [-1.14, 0.62, 29.44], [-14.47, 1.94, 29.59], [-14.47, 4.58, 29.59], [-14.47, 3.26, 27.63], [-1.14, 4.57, 27.63], [-1.14, 1.95, 27.63], [-1.14, 0.62, 25.74], [-14.47, 1.94, 25.74], [-14.47, 4.57, 25.74], [-14.46, 3.26, 23.84], [-1.14, 4.57, 23.82], [-1.13, 1.93, 23.81], [-1.08, 0.6, 21.9], [-14.45, 1.94, 21.91], [-14.43, 4.57, 21.89], [-14.34, 3.22, 20.07], [-1.22, 4.62, 19.87], [-1.14, 2.02, 19.95], [-3.04, 3.26, 31.39], [-4.95, 4.66, 31.5], [-4.95, 1.87, 31.51], [-4.95, 0.62, 29.44], [-3.05, 1.94, 29.59], [-3.04, 4.58, 29.59], [-3.05, 3.26, 27.63], [-4.95, 4.57, 27.63], [-4.95, 1.95, 27.63], [-4.95, 0.62, 25.74], [-3.05, 1.94, 25.74], [-3.05, 4.57, 25.74], [-3.05, 3.24, 23.87], [-4.96, 4.57, 23.82], [-4.97, 1.93, 23.81], [-5.01, 0.6, 21.9], [-3.05, 1.89, 21.98], [-3.05, 4.63, 22.01], [-3.04, 3.27, 20.31], [-4.87, 4.62, 19.87], [-4.95, 2.02, 19.95], [-6.85, 3.26, 31.39], [-8.75, 4.66, 31.5], [-8.75, 1.87, 31.51], [-8.76, 0.62, 29.44], [-6.85, 1.94, 29.59], [-6.85, 4.58, 29.59], [-6.85, 3.26, 27.63], [-8.76, 4.57, 27.63], [-8.76, 1.95, 27.63], [-8.76, 0.62, 25.74], [-6.85, 1.94, 25.74], [-6.85, 4.57, 25.74], [-6.86, 3.26, 23.84], [-8.76, 4.58, 23.84], [-8.76, 1.95, 23.84], [-8.8, 0.64, 21.97], [-6.87, 1.94, 21.91], [-6.89, 4.57, 21.9], [-6.98, 3.22, 20.07], [-8.73, 4.76, 20.0], [-8.85, 1.89, 19.99], [-10.66, 3.26, 31.39], [-12.56, 4.66, 31.5], [-12.56, 1.87, 31.51], [-12.56, 0.62, 29.44], [-10.66, 1.94, 29.59], [-10.66, 4.58, 29.59], [-10.66, 3.26, 27.63], [-12.56, 4.57, 27.63], [-12.57, 1.95, 27.63], [-12.57, 0.62, 25.74], [-10.66, 1.94, 25.74], [-10.66, 4.57, 25.74], [-10.66, 3.27, 23.86], [-12.57, 4.58, 23.84], [-12.56, 1.95, 23.84], [-12.52, 0.64, 21.97], [-10.66, 1.99, 21.94], [-10.66, 4.58, 21.92], [-10.66, 3.29, 20.05], [-12.58, 4.76, 20.0], [-12.47, 1.89, 19.99]], "relaxed_positions_A": [[-12.18, 1.76, 6.89], [-10.66, 0.89, 8.98], [-12.18, 0.0, 10.14], [-12.18, 1.76, 11.33], [-10.66, 0.88, 13.42], [-12.14, 1.76, 15.55], [-12.17, 0.04, 16.75], [-10.66, 0.95, 18.04], [-13.7, 4.4, 6.89], [-12.18, 3.52, 8.98], [-13.71, 2.64, 10.14], [-13.71, 4.4, 11.33], [-12.18, 3.52, 13.42], [-13.67, 4.39, 15.52], [-13.7, 2.6, 16.68], [-12.27, 3.51, 17.9], [-9.14, 1.76, 6.89], [-7.61, 0.89, 8.98], [-9.14, 0.0, 10.14], [-9.14, 1.76, 11.33], [-7.62, 0.88, 13.42], [-9.18, 1.76, 15.55], [-9.15, 0.04, 16.75], [-7.67, 0.88, 17.91], [-10.66, 4.4, 6.89], [-9.14, 3.52, 8.98], [-10.66, 2.64, 10.14], [-10.66, 4.4, 11.33], [-9.14, 3.52, 13.42], [-10.66, 4.4, 15.59], [-10.66, 2.64, 16.8], [-9.05, 3.51, 17.9], [-6.09, 1.76, 6.89], [-4.57, 0.89, 8.98], [-6.09, 0.0, 10.14], [-6.09, 1.76, 11.33], [-4.57, 0.88, 13.42], [-6.11, 1.74, 15.49], [-6.11, 0.0, 16.65], [-4.62, 0.84, 17.79], [-7.61, 4.4, 6.89], [-6.09, 3.52, 8.98], [-7.62, 2.64, 10.14], [-7.61, 4.4, 11.33], [-6.09, 3.52, 13.42], [-7.65, 4.39, 15.52], [-7.62, 2.6, 16.68], [-6.06, 3.51, 17.74], [-3.04, 1.76, 6.89], [-1.52, 0.89, 8.98], [-3.05, 0.0, 10.14], [-3.04, 1.76, 11.33], [-1.52, 0.88, 13.42], [-3.05, 1.74, 15.51], [-3.05, 5.27, 16.67], [-1.47, 0.84, 17.79], [-4.57, 4.4, 6.89], [-3.04, 3.52, 8.98], [-4.57, 2.64, 10.14], [-4.57, 4.4, 11.33], [-3.05, 3.52, 13.42], [-4.57, 4.41, 15.45], [-4.54, 2.65, 16.63], [-3.05, 3.55, 17.81], [-15.23, 1.76, 6.89], [-13.71, 0.89, 8.98], [-0.0, 0.0, 10.14], [-15.23, 1.76, 11.33], [-13.71, 0.88, 13.42], [-15.21, 1.74, 15.49], [-15.21, 0.0, 16.65], [-13.65, 0.88, 17.91], [-1.52, 4.4, 6.89], [-15.23, 3.52, 8.98], [-1.52, 2.64, 10.14], [-1.52, 4.4, 11.33], [0.0, 3.52, 13.42], [-1.52, 4.41, 15.45], [-1.55, 2.65, 16.63], [-0.04, 3.51, 17.74], [-14.46, 3.29, 31.45], [-1.14, 4.69, 31.56], [-1.14, 1.9, 31.56], [-1.14, 0.65, 29.5], [-14.47, 1.97, 29.65], [-14.47, 4.61, 29.65], [-14.47, 3.29, 27.69], [-1.14, 4.6, 27.68], [-1.14, 1.98, 27.68], [-1.14, 0.65, 25.79], [-14.47, 1.97, 25.79], [-14.47, 4.6, 25.79], [-14.46, 3.29, 23.89], [-1.13, 4.61, 23.85], [-1.12, 1.94, 23.83], [-1.1, 0.62, 21.92], [-14.44, 1.98, 21.92], [-14.43, 4.59, 21.9], [-14.35, 3.26, 20.08], [-1.21, 4.62, 19.86], [-1.11, 2.02, 19.95], [-3.04, 3.29, 31.45], [-4.95, 4.69, 31.56], [-4.94, 1.9, 31.56], [-4.95, 0.65, 29.5], [-3.04, 1.97, 29.65], [-3.04, 4.61, 29.65], [-3.05, 3.29, 27.69], [-4.95, 4.6, 27.68], [-4.95, 1.98, 27.68], [-4.95, 0.65, 25.79], [-3.05, 1.97, 25.79], [-3.05, 4.6, 25.79], [-3.05, 3.27, 23.92], [-4.96, 4.61, 23.85], [-4.97, 1.94, 23.83], [-4.99, 0.62, 21.92], [-3.05, 1.92, 22.0], [-3.05, 4.61, 22.0], [-3.05, 3.26, 20.29], [-4.89, 4.62, 19.86], [-4.98, 2.02, 19.95], [-6.85, 3.29, 31.45], [-8.75, 4.69, 31.56], [-8.75, 1.9, 31.56], [-8.76, 0.65, 29.5], [-6.85, 1.97, 29.65], [-6.85, 4.61, 29.65], [-6.85, 3.29, 27.69], [-8.76, 4.6, 27.68], [-8.76, 1.98, 27.68], [-8.76, 0.65, 25.79], [-6.85, 1.97, 25.79], [-6.85, 4.6, 25.79], [-6.86, 3.29, 23.89], [-8.76, 4.62, 23.87], [-8.76, 1.97, 23.88], [-8.79, 0.66, 22.0], [-6.88, 1.98, 21.92], [-6.89, 4.59, 21.9], [-6.97, 3.26, 20.08], [-8.75, 4.81, 19.99], [-8.86, 1.9, 19.97], [-10.66, 3.29, 31.45], [-12.56, 4.69, 31.56], [-12.56, 1.9, 31.56], [-12.56, 0.65, 29.5], [-10.66, 1.97, 29.65], [-10.66, 4.61, 29.65], [-10.66, 3.29, 27.69], [-12.56, 4.6, 27.68], [-12.57, 1.98, 27.68], [-12.56, 0.65, 25.79], [-10.66, 1.97, 25.79], [-10.66, 4.6, 25.79], [-10.66, 3.3, 23.92], [-12.56, 4.62, 23.87], [-12.56, 1.97, 23.88], [-12.53, 0.67, 22.0], [-10.66, 2.03, 21.96], [-10.66, 4.6, 21.96], [-10.66, 3.32, 20.09], [-12.57, 4.81, 19.99], [-12.47, 1.9, 19.97]], "largest_force_eV_per_A": 0.056}, "run_times": ["structure search with the learned potential PET-MAD and D3 (164 atoms): 246 s on 16 vCPUs (AMD EPYC).", "r²SCAN+rVV10 relaxation of a slab in our DFT code, 3 runs (80 to 164 atoms): 70 to 800 s each on 16 vCPUs (Intel Xeon).", "r²SCAN+rVV10 single point of a slab in our DFT code, 3 runs (80 to 164 atoms): 29 to 500 s each on 16 vCPUs (AMD EPYC, Intel Xeon)."]}